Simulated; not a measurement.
{"formula": "Mg3Ir2Si3", "space_group": "Pnma", "property": "Bader charges", "method": {"name": "r²SCAN, with Bader's analysis of the density", "program": "our DFT code", "known_error": "In our tests on over 100 crystals, our DFT code's and VASP's mean charges of an element differed by 0.01 e in the median, and by about 0.3 e at most, in perchlorates, where our DFT code's match a calculation with all the electrons."}, "notes": ["Sites are numbered by element in the order of the structure's list, and are given only where an element's atoms differ by 0.05 e or more.", "A Bader charge is not an oxidation state: in a salt it's usually smaller, and in an alloy it also counts how the atoms share the space.", "Our own script averages the atoms' charges, and gives any maximum of the density on a bond between two like atoms of a non-metal or metalloid to those atoms.", "Electrons between the atoms, as in an electride, count as an atom's unless the density has a maximum there.", "The values leave out spin–orbit coupling."], "values": {"mean_charges_e": {"Mg": 1.61, "Ir": -3.09, "Si": 0.45}, "charges_of_unlike_sites_e": {"Si1": -0.88, "Si2": 1.11}, "mean_basin_volumes_Å3": {"Mg": 6.2, "Ir": 32.4, "Si": 17.5}}, "structure": {"cell": {"a": 7.121, "b": 14.691, "c": 5.2}, "sites": [["Mg", "4c", 0.1747, 0.25, 0.1153], ["Mg", "8d", 0.0132, 0.1254, 0.5998], ["Ir", "8d", 0.131, 0.6065, 0.8974], ["Si", "4c", 0.3256, 0.25, 0.6139], ["Si", "8d", 0.162, 0.0331, 0.1183]], "relaxed_in": "r²SCAN", "starting_structure": "a calculated one from the Alexandria database"}, "ground_state": {"method": "r²SCAN", "program": "our DFT code", "energy_above_hull_meV_per_atom": 67, "magnetic_order": "none"}, "run_times": {"this_property": ["Our DFT code, r²SCAN single point with Bader charges (32 atoms, 180 k-points): 34 s on 16 vCPUs (Intel Xeon)."]}}